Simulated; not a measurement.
{"formula": "CaCu2Si", "space_group": "P6_3/mmc", "property": "band gap", "method": {"name": "HSE06, without phonons or spin–orbit coupling", "program": "dft", "known_error": "In our tests HSE06 closed several narrow gaps, of up to 0.3 eV, and an optical one of 0.75 eV. A zero can also be false where the real crystal has a lower symmetry."}, "structure": {"cell": {"a": 4.067, "c": 9.906}, "sites": [["Ca", "2c", "1/3", "2/3", 0.25], ["Cu", "4f", "1/3", "2/3", 0.544], ["Si", "2a", 0, 0, 0]], "relaxed_in": "r²SCAN", "starting_structure": "a calculated one from the Alexandria database"}, "values": {"band_gap_eV": 0.0}, "ground_state": {"method": "r²SCAN", "program": "dft", "energy_above_hull_meV_per_atom": 0, "band_gap_eV": 0.0, "magnetic_order": "none"}, "run_times": {"this_property": ["HSE06 single point with band energies (8 atoms, 147 k-points, bands at 7 k-points): 84 s on 16 vCPUs (AMD EPYC)."]}}